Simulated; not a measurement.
{"formula": "BaRuSnP", "space_group": "P4/nmm", "property": "Mössbauer parameters", "of": {"nucleus": "119Sn"}, "method": {"name": "r²SCAN+rVV10", "program": "dft", "known_error": "In our tests its isomer shifts missed 27 measured ones by 0.12 mm/s on average, and its splittings were typically a quarter off, and too large for tin(II)."}, "notes": ["The parameters are for atoms at rest. Velocities are for the γ ray of 23.87 keV. The splitting has the sign of eQVzz, for the excited level's tabulated quadrupole moment Q of −132 mb (Stone, IAEA, INDC(NDS)-0833, 2021).", "The isomer shift is against CaSnO₃ or SnO₂, from the density at the nucleus by a straight line that is fitted to the measured shifts of 27 sites. How well it ranks similar crystals hasn't been tested.", "Spin–orbit coupling is left out, which can move the gradients at and beside Sn. In our tests it moved some heavy elements' by next to nothing, and Bi's in Bi₂Se₃ by over half."], "structure": {"origin_choice": 2, "cell": {"a": 4.109, "c": 11.922}, "sites": [["Ba", "2c", 0.25, 0.25, 0.2384], ["Ru", "2a", 0.75, 0.25, 0], ["Sn", "2b", 0.75, 0.25, 0.5], ["P", "2c", 0.25, 0.25, 0.9063]], "relaxed_in": "r²SCAN+rVV10", "starting_structure": "a calculated one from the Alexandria database"}, "values": {"sites": {"Sn": {"isomer_shift_mm_per_s": 2.23, "quadrupole_splitting_mm_per_s": 0.93, "Vzz_1e21_V_per_m2": -11.2, "asymmetry": 0, "Vzz_axis": "along c"}}}, "ground_state": {"method": "r²SCAN+rVV10", "program": "dft", "energy_above_hull_meV_per_atom": 112, "magnetic_order": "none"}, "notes_on_the_results": {"notes": ["At Sn, a coarser mesh of k-points changes the quadrupole splitting by 0.11 mm/s.", "By Löwdin's projections, Sn's valence shell holds 1.41 s and 2.70 p electrons, of which the p orbital along the axis of Vzz holds 1.06 electrons, and the two across it 0.82 each on average. These counts move charge from anions to cations, so they compare only between sites with like neighbours, and to about 0.03 electron. In our tests such counts followed large changes of a gradient, but not always those of about 10%. In a few test crystals an s electron was worth about +3.6 mm/s of shift, and a p electron −0.4."]}, "run_times": {"this_property": ["r²SCAN+rVV10 single point with electric field gradients, 2 runs (8 atoms): 9 s (968 k-points) and 16 s (1,960 k-points) on 16 vCPUs (Intel Xeon).", "r²SCAN+rVV10 single point (8 atoms, 432 k-points): 31 s on 4 vCPUs (Intel Xeon).", "Together these used 8.7 vCPU-minutes."]}}